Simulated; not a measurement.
{"formula": "Ba2SrWO6", "space_group": "R-3", "property": "point defect", "of": {"defect": "Sr on W's site"}, "method": {"name": "r²SCAN supercell at one k-point, searched from several starting structures in PBEsol, corrected for its size, and set against HSE06's band edges", "program": "VASP 6.6.1, with our DFT code for the band edges and the permittivity, and pydefect 0.10.1 for the correction"}, "notes": ["Charges from +2 to −4 were calculated, in a supercell of 60 atoms whose images lie 10.4 Å apart. There, at one mean-value k-point, away from Γ, VASP relaxed 24 defect structures with PBEsol, and then, with r²SCAN, the best at each charge that the defect held. A relaxation stops, often at its first step in the second functional, once it is predicted to gain under 4 meV more in the first or 8 meV in the second, and that gain is counted. One that runs out of steps may have up to 50 meV left. The size correction (after Kumagai and Oba) uses a static permittivity of 21 to 43 by axis.", "The band edges are HSE06's, by our DFT code, 4.4 eV apart. Aligned by the mean electrostatic potential, HSE06's valence-band top lies 0.72 eV below r²SCAN's, and its conduction-band bottom 0.36 eV above r²SCAN's, whose gap is 3.36 eV with the supercell's settings. These values leave out spin–orbit coupling, which narrows the ground state's gap by 0.02 eV. Unless it is said below, a deep level stays put while those edges move, so its depth changes by that edge's shift.", "Each charge's spin was chosen at a k-point that splits degenerate levels, and in PBEsol unless another came close there, so a higher one may be the true one. This Sr has no valence electron left to give once the defect's charge is −4, so at −2 the further holes are on the host's atoms. Only the nearest neighbours are listed, so longer bonds may be left out.", "The remaining notes are on the crystal's structure and ground state.", "In a wide-gap oxide of Ti, V, Nb, Ta, Mo or W, the gap in r²SCAN is typically 0 to 15% below the measured edge of absorption, by our tests."], "caution": "Some of these results are doubtful; see the notes after them.", "structure": {"cell": {"a": 6.125, "c": 14.634}, "sites": [["Ba", "6c", 0, 0, 0.2525], ["Sr", "3a", 0, 0, 0], ["W", "3b", 0, 0, 0.5], ["O", "18f", 0.0444, 0.4612, 0.2426]], "relaxed_in": "r²SCAN", "starting_structure": "a calculated one from the Materials Project"}, "values": {"stable_charges": null, "transition_levels": null}, "ground_state": {"method": "r²SCAN", "program": "our DFT code", "energy_above_hull_meV_per_atom": 0, "magnetic_order": "none"}, "notes_on_the_results": {"notes": ["The defect's levels aren't settled, since at a charge of −2 a run didn't finish or didn't settle, and at a charge of +2, 0 and −4 the whole cell rearranged. Started from the same rearrangement, the perfect supercell gains nothing that matters in PBEsol, so the rearrangement is the defect's own, and reaches too far for this cell.", "The study goes on without counting those runs of the defect, so none of the numbers below is settled. That leaves no calculated state at a charge of +2, though one there may be stable. It may lie far lower, so any formation energy below may be far too high, and any charge beyond those that were calculated is a guess. As the Fermi level rises through the gap, the defect's charge goes from 0 to −1, then −2, then −4. (0/−1) lies 1.61 eV above the valence-band top and 2.83 eV below the conduction-band bottom. (−1/−2) lies 2.03 eV above the valence-band top and 2.40 eV below the conduction-band bottom. (−2/−4) lies 2.77 eV above the valence-band top and 1.66 eV below the conduction-band bottom. It takes more than one electron at once (negative U), and there the charge −3 lies 0.16 eV higher with its hole self-trapped (and its self-interaction taken out).", "At a charge of −4, it has 6 O at 2.33 to 2.39 Å, where W had 6 O at 1.93 Å. At a charge of −2, it has 6 O at 2.30 to 2.42 Å, where W had 6 O at 1.93 Å, and one O atom has moved 1.3 Å off its site, and two O have formed a bond of 1.48 Å. At a charge of −1, with one unpaired electron and 83% of the atoms' spin on two O, it has 6 O at 2.27 to 2.41 Å, where W had 6 O at 1.93 Å, and one O atom has moved 1.2 Å off its site, and two O have formed a bond of 1.47 Å. At a charge of 0, with two unpaired electrons and 78% of the atoms' spin on four O, it has 6 O at 2.25 to 2.39 Å, where W had 6 O at 1.93 Å, and 2 O atoms have moved 0.9 to 1.2 Å off their sites, and two O have formed a bond of 1.45 Å.", "Formation energy, not settled: 4.28 eV with the Fermi level in mid-gap (5.07 eV at the valence-band top and −3.49 eV at the conduction-band bottom), under the conditions of growth that favour the defect most, with chemical potentials, counted from the elements at 0 K, of −4.85 eV for Sr and −9.65 eV for W, in equilibrium with O₂ gas at 1000 K and 1 bar, solid BaO from the Materials Project and solid SrO from the Materials Project. Under the conditions that favour it least, it costs 7.46 eV more. Where the energy is below zero, the defect would form until it had moved the Fermi level.", "At a charge of −1 the defect can capture an electron from the conduction-band bottom, which frees 2.40 eV. Its luminescence isn't settled, since its levels aren't, so these numbers are only for information. The atoms then move, by 2.9 amu^½ Å in mass-weighted distance, and give 0.64 eV to phonons, so the emission peaks at 1.76 eV. Of that relaxation, 0.32 eV is the correction for the cell's size, mostly for the ions' polarisation beyond it. The motion and its forces are only those within the cell. By the forces that set off that motion, the phonons' mean energy is 50 meV, and so the Huang–Rhys factor is 13. That makes the band 0.42 eV wide at half its height in the cold, and 0.49 eV at 300 K. The two states' parabolas cross 1.2 eV up, which is the classical barrier to capture without light. Any error in HSE06's gap passes into these energies.", "At a charge of +2, 0, −2 and −4 at least one starting structure didn't settle, or rearranged the whole cell, and is left out. At a charge of +1, r²SCAN's own state would be stable. It is left out, since this method can't put a further hole's energy on the same footing as the trapped first one's, so the defect may well turn positive.", "These further numbers aren't settled. States at a charge of +2 and −4 aren't counted, since the whole cell rearranged. If they are counted, then by r²SCAN's own states, at +2, +1, 0, −1, −2, −3 and −4, without the trapped one, (+2/0) lies 1.34 eV above the valence-band top, and (−2/−4) lies 2.21 eV below the conduction-band bottom.", "Another form of this crystal is 1 meV per atom lower, so this one may be unstable to a distortion that this supercell can't hold."], "on_the_method": {"known_error": "This sort of defect wasn't checked systematically, but donors' levels deeper than 0.1 eV were 0.4 eV from measured ones on average, and anion vacancies' 0.6 eV; formation energies were 0.5 eV off for Schottky and Frenkel pairs, nearly all in halides, and a like calculation of neutral oxygen vacancies was 0.8 eV off."}}, "run_times": {"this_property": ["Our DFT code, r²SCAN single point (10 atoms, 4×4×4 k-mesh): 7 s on 4 vCPUs (AMD EPYC).", "Our DFT code, HSE06 single point with band energies (10 atoms, 3×3×3 k-mesh, bands at 2 k-points): 21 s on 16 vCPUs (AMD EPYC).", "Our DFT code, r²SCAN single point with band energies (10 atoms, 5×5×5 k-mesh, bands at 4 k-points): 6 s on 4 vCPUs (AMD EPYC).", "Our DFT code, r²SCAN DFPT Γ-point phonons, permittivity and Born charges with their ground state (10 atoms, 4×4×4 k-mesh, further k-points of its own for the field's response): 17 s on 16 vCPUs (AMD EPYC).", "pydefect, finite-size charge corrections, 40 runs: 2 to 8 s each on 4 vCPUs, summing to 2.0 min.", "Its runs, timed or not, include those on the perfect crystal, and any on an element, but not those behind its hull of competing phases."]}}